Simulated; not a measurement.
{"series": "Nb adatoms on metals' fcc (100) faces", "what_changes": "the substrate's metal", "about": "These values are gathered from the members' own records, and the series may have further members that aren't given here. A pair of members is compared in the methods that have both. The methods disagree on it if two put it in opposite orders, each by more than any stated margin, and it's otherwise too close to tell if one is within that margin. Signs are counted likewise. A percentage is null where the mean size is within the margin. Agreement between methods doesn't show that they're right.", "quantities": [{"quantity": "barrier for exchange with a surface atom, in eV", "methods_and_checks": ["Plane-wave PAW in the DFT code. Sites and paths were searched on a learned potential that was corrected to each member's first method, and were converged in every semilocal one, while any hybrid's values are single points. In an exchange the adatom takes a surface atom's place, and that atom becomes the adatom. On flat faces, mostly of metals, r²SCAN+rVV10's barriers have a median error of 26% against 87 measurements, which misses our mark of 20%."], "members": [{"member": "Al(100)", "note": "Its own record lists a doubt, and the adatom is only metastable on the surface.", "r²SCAN+rVV10": 0.258, "PBEsol": 0.141, "RPBE": 0.143}, {"member": "Ni(100)", "RPBE": 0.851, "r²SCAN+rVV10": 1.1}, {"member": "Cu(100)", "r²SCAN+rVV10": 0.78, "PBEsol": 0.604, "RPBE": 0.549}, {"member": "Rh(100)", "note": "Its own record lists a doubt, and the adatom is only metastable on the surface.", "r²SCAN+rVV10": 1.164, "PBEsol": 1.259, "RPBE": 1.026}, {"member": "Pd(100)", "note": "Its own record lists a doubt, and the adatom is only metastable on the surface. A rearranged structure has an adsorption energy of -9.32 eV in PBEsol.", "PBEsol": 0.313, "r²SCAN+rVV10": 0.245, "RPBE": 0.162}, {"member": "Ag(100)", "r²SCAN+rVV10": 0.565, "PBEsol": 0.508, "RPBE": 0.349}, {"member": "Ir(100)", "r²SCAN+rVV10": 1.305, "PBEsol": 1.427, "RPBE": 1.135}, {"member": "Pt(100)", "note": "Its own record lists a doubt, and the adatom is only metastable on the surface. A rearranged structure has an adsorption energy of -9.02 eV in r²SCAN+rVV10.", "r²SCAN+rVV10": 0.28, "PBEsol": 0.36, "RPBE": 0.158}], "agreement": {"margin": 0.02, "RPBE against r²SCAN+rVV10": {"on_each_member's_sign": {"agree": 8, "disagree": 0}, "on_each_pair's_order": {"agree": 25, "disagree": 0, "too_close_to_tell": 3}, "mean_difference": -0.165, "mean_absolute_difference_as_percent_of_the_mean_size": 23.2, "mean_absolute_difference_in_changes_between_members_as_percent_of_their_mean_size": 14.1}, "PBEsol against r²SCAN+rVV10": {"on_each_member's_sign": {"agree": 7, "disagree": 0}, "on_each_pair's_order": {"agree": 20, "disagree": 0, "too_close_to_tell": 1}, "mean_difference": 0.00214, "mean_absolute_difference_as_percent_of_the_mean_size": 15.6, "mean_absolute_difference_in_changes_between_members_as_percent_of_their_mean_size": 26.5}}}, {"quantity": "adsorption energy, in eV", "methods_and_checks": ["Plane-wave PAW in the DFT code. Sites and paths were searched on a learned potential that was corrected to each member's first method, and were converged in every semilocal one, while any hybrid's values are single points. An adsorption energy is from the clean slab and the free atom, and is negative where the atom binds. Against 26 measured adsorption energies of metal atoms, nearly all on metals, r²SCAN+rVV10's median error is 26% (0.53 eV; always guessing the measured median gives 15%), and it binds too strongly in 21. That misses our mark of 10%."], "members": [{"member": "Al(100)", "note": "Its own record lists a doubt, and the adatom is only metastable on the surface.", "r²SCAN+rVV10": -4.379, "PBEsol": -5.402, "RPBE": -4.462}, {"member": "fcc Co(100)", "note": "Its own record lists a doubt.", "RPBE": -5.378, "r²SCAN+rVV10": -4.924}, {"member": "Ni(100)", "RPBE": -5.634, "r²SCAN+rVV10": -5.972}, {"member": "Cu(100)", "r²SCAN+rVV10": -3.722, "PBEsol": -4.395, "RPBE": -3.222}, {"member": "Rh(100)", "note": "Its own record lists a doubt, and the adatom is only metastable on the surface.", "r²SCAN+rVV10": -7.562, "PBEsol": -8.316, "RPBE": -6.971}, {"member": "Pd(100)", "note": "Its own record lists a doubt, and the adatom is only metastable on the surface. A rearranged structure has an adsorption energy of -9.32 eV in PBEsol.", "PBEsol": -8.129, "r²SCAN+rVV10": -7.089, "RPBE": -6.679}, {"member": "Ag(100)", "r²SCAN+rVV10": -2.851, "PBEsol": -3.475, "RPBE": -2.479}, {"member": "Ir(100)", "r²SCAN+rVV10": -8.176, "PBEsol": -8.828, "RPBE": -7.515}, {"member": "Pt(100)", "note": "Its own record lists a doubt, and the adatom is only metastable on the surface. A rearranged structure has an adsorption energy of -9.02 eV in r²SCAN+rVV10.", "r²SCAN+rVV10": -8.383, "PBEsol": -9.024, "RPBE": -7.678}], "agreement": {"margin": 0.02, "all methods": {"on_each_member's_sign": {"agree": 9, "disagree": 0}, "on_each_pair's_order": {"agree": 36, "disagree": 0}}, "RPBE against r²SCAN+rVV10": {"on_each_member's_sign": {"agree": 9, "disagree": 0}, "on_each_pair's_order": {"agree": 36, "disagree": 0}, "mean_difference": 0.338, "mean_absolute_difference_as_percent_of_the_mean_size": 7.8, "mean_absolute_difference_in_changes_between_members_as_percent_of_their_mean_size": 17.0}, "PBEsol against r²SCAN+rVV10": {"on_each_member's_sign": {"agree": 7, "disagree": 0}, "on_each_pair's_order": {"agree": 21, "disagree": 0}, "mean_difference": -0.772, "mean_absolute_difference_as_percent_of_the_mean_size": 12.8, "mean_absolute_difference_in_changes_between_members_as_percent_of_their_mean_size": 7.4}}}, {"quantity": "barrier for hopping, in the easiest direction, in eV", "methods_and_checks": ["Plane-wave PAW in the DFT code. Sites and paths were searched on a learned potential that was corrected to each member's first method, and were converged in every semilocal one, while any hybrid's values are single points. A barrier for hopping is the highest saddle on the lowest route that was found from the adatom's lowest site to a copy of it, less that site's energy. On flat faces, mostly of metals, r²SCAN+rVV10's barriers have a median error of 26% against 87 measurements, which misses our mark of 20%."], "members": [{"member": "fcc Co(100)", "note": "Its own record lists a doubt.", "RPBE": 0.561, "r²SCAN+rVV10": 0.408}, {"member": "Ni(100)", "RPBE": 0.924, "r²SCAN+rVV10": 0.878}, {"member": "Cu(100)", "r²SCAN+rVV10": 0.512, "PBEsol": 0.653, "RPBE": 0.527}, {"member": "Rh(100)", "note": "Its own record lists a doubt, and the adatom is only metastable on the surface.", "r²SCAN+rVV10": 1.079, "PBEsol": 1.095, "RPBE": 1.02}, {"member": "Pd(100)", "note": "Its own record lists a doubt, and the adatom is only metastable on the surface. A rearranged structure has an adsorption energy of -9.32 eV in PBEsol.", "PBEsol": 1.828, "r²SCAN+rVV10": 1.816, "RPBE": 1.764}, {"member": "Ag(100)", "r²SCAN+rVV10": 0.582, "PBEsol": 0.728, "RPBE": 0.591}, {"member": "Ir(100)", "r²SCAN+rVV10": 1.281, "PBEsol": 1.29, "RPBE": 1.186}, {"member": "Pt(100)", "note": "Its own record lists a doubt, and the adatom is only metastable on the surface. A rearranged structure has an adsorption energy of -9.02 eV in r²SCAN+rVV10.", "r²SCAN+rVV10": 1.901, "PBEsol": 1.826, "RPBE": 1.751}], "agreement": {"margin": 0.02, "r²SCAN+rVV10 against RPBE": {"on_each_member's_sign": {"agree": 8, "disagree": 0}, "on_each_pair's_order": {"agree": 26, "disagree": 1, "too_close_to_tell": 1}, "mean_difference": 0.0166, "mean_absolute_difference_as_percent_of_the_mean_size": 7.0, "mean_absolute_difference_in_changes_between_members_as_percent_of_their_mean_size": 18.9}, "PBEsol against RPBE": {"on_each_member's_sign": {"agree": 6, "disagree": 0}, "on_each_pair's_order": {"agree": 14, "disagree": 0, "too_close_to_tell": 1}, "mean_difference": 0.0968, "mean_absolute_difference_as_percent_of_the_mean_size": 8.5, "mean_absolute_difference_in_changes_between_members_as_percent_of_their_mean_size": 5.6}}}]}